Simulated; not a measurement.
{"formula": "Ta2GaC", "space_group": "P6_3/mmc", "property": "plasma frequency and Fermi velocity", "method": {"name": "r²SCAN", "program": "The DFT code and BoltzTraP2 26.3.1", "known_error": "In our tests on 28 metals, its plasma frequencies missed the measured ones by 13% in the median and were mostly too high, most of all in the magnets Fe and FeSn, at 1.7 and 2.6 times the measured."}, "notes": ["BoltzTraP2 interpolated the bands from 340 irreducible k-points. The sums over the Fermi surface are at 300 K, without spin–orbit coupling. The plasma frequency is Drude's, unscreened. All electrons are taken to have one mean free path λ, which isn't calculated. Correlations that make electrons heavier are left out."], "values": {"plasma_frequency_eV": 4.98, "rms_fermi_velocity_1e5_m_per_s": 5.92, "resistivity_times_mean_free_path_1e-16_ohm_m2": 13.0, "lowest_plasma_frequency_eV": 2.81, "highest_plasma_frequency_eV": 5.76, "resistivity_times_mean_free_path_along_best_axis_1e-16_ohm_m2": 9.94, "resistivity_times_mean_free_path_along_worst_axis_1e-16_ohm_m2": 34.1}, "structure": {"cell": {"a": 3.105, "c": 13.572}, "sites": [["Ta", "4f", "1/3", "2/3", 0.5909], ["Ga", "2c", "1/3", "2/3", 0.25], ["C", "2a", 0, 0, 0]], "relaxed_in": "r²SCAN", "starting_structure": "a calculated one from the Materials Project"}, "ground_state": {"method": "r²SCAN", "program": "dft", "energy_above_hull_meV_per_atom": 0, "magnetic_order": "none"}, "notes_on_the_results": {"notes": ["The plasma frequency is 5.76 eV in the ab plane and 2.81 along c, with a root mean square of 4.98.", "The resistivity times λ is 9.94 × 10⁻¹⁶ Ω m² in the ab plane and 34.1 along c, with a harmonic mean of 13.0."]}, "run_times": {"this_property": ["r²SCAN single point with band energies, 2 runs (8 atoms, 507 k-points): 6 s (bands at 81 k-points) and 12 s (bands at 144 k-points) on 4 vCPUs.", "r²SCAN single point with band energies, 3 runs (8 atoms, 507 k-points): from 6 s to 6 s (both of those: bands at 320 k-points) on 16 vCPUs (AMD EPYC), summing to 18 s.", "BoltzTraP2, band interpolation and Boltzmann transport, 3 runs (8 atoms, 5 bands): from 12 s (144 irreducible k-points) to 13 s (340 irreducible k-points) on 4 vCPUs (AMD EPYC), summing to 38 s.", "Together these used 8.5 vCPU-minutes."]}}